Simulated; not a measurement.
{"formula": "SrAgSF", "space_group": "P4/nmm", "property": "point defect", "of": {"defect": "interstitial F"}, "method": {"name": "r²SCAN supercell at one k-point, searched from several starting structures in PBEsol, corrected for its size, and set against HSE06's band edges", "program": "VASP 6.6.1, with our DFT code for the band edges and the permittivity, and pydefect 0.10.1 for the correction", "known_error": "This sort of defect wasn't checked systematically, but donors' levels deeper than 0.1 eV were 0.4 eV from measured ones on average, and anion vacancies' 0.6 eV; formation energies were 0.5 eV off for Schottky and Frenkel pairs, nearly all in halides, and a like calculation of neutral oxygen vacancies was 0.8 eV off."}, "notes": ["Charges from +1 to −1 were calculated, in a supercell of 64 atoms whose images lie 11.5 Å apart. There, at one mean-value k-point, away from Γ, VASP relaxed nine defect structures with PBEsol, and then, with r²SCAN, the best at each charge that the defect held. A relaxation stops, often at its first step in the second functional, once it is predicted to gain under 4 meV more in the first or 8 meV in the second, and that gain is counted. One that runs out of steps may have up to 50 meV left. The size correction (after Kumagai and Oba) uses a static permittivity of 11 to 26 by axis.", "Each charge's spin was chosen at a k-point that splits degenerate levels, and in PBEsol unless another came close there, so a higher one may be the true one. Only its likeliest places were calculated, so a lower one may have been missed. Only the nearest neighbours are listed, so longer bonds may be left out.", "The remaining notes are on the crystal's structure and ground state.", "r²SCAN puts Cu's and Ag's filled d levels too high, so such a compound's gap is typically 0.6 to 1.1 eV too narrow, and can close."], "caution": "Some of these results are doubtful; see the notes after them.", "values": {"stable_charges": null, "transition_levels": null, "formation_energy_with_fermi_level_at_valence_band_top_eV": null, "formation_energy_with_fermi_level_in_mid_gap_eV": null}, "structure": {"origin_choice": 2, "cell": {"a": 4.066, "c": 9.117}, "sites": [["Ag", "2a", 0.75, 0.25, 0], ["Sr", "2c", 0.25, 0.25, 0.345], ["S", "2c", 0.25, 0.25, 0.8067], ["F", "2b", 0.75, 0.25, 0.5]], "relaxed_in": "r²SCAN", "starting_structure": "a calculated one from the Materials Project"}, "ground_state": {"method": "r²SCAN", "program": "our DFT code", "energy_above_hull_meV_per_atom": 0, "magnetic_order": "none"}, "notes_on_the_results": {"notes": ["The band edges are HSE06's, by our DFT code, 2.3 eV apart. Aligned by the mean electrostatic potential, HSE06's valence-band top lies 0.47 eV below r²SCAN's, and its conduction-band bottom 0.16 eV above r²SCAN's, whose gap is 1.69 eV with the supercell's settings. Unless it is said below, a deep level stays put while those edges move, so its depth changes by that edge's shift.", "The defect's levels aren't settled, since the perfect crystal itself gains by the distortion that the defect sets off.", "What follows is what came out all the same, and none of it is settled. Started from the distortion around one of the defect's states, the perfect supercell falls by 0.14 eV in PBEsol, and each state's energy may hold a gain of that kind. As the Fermi level rises through the gap, the defect's charge goes from +1 to 0, then −1. (+1/0) lies 0.55 eV above the valence-band top and 1.77 eV below the conduction-band bottom. (0/−1) lies 0.77 eV above the valence-band top and 1.55 eV below the conduction-band bottom.", "At a charge of −1, it has 1 Sr at 2.24 Å and 4 Ag at 2.38 to 2.41 Å. At a charge of 0, with one unpaired electron and 43% of the atoms' spin on one S, it has 2 Sr at 2.34 Å, 1 S at 2.44 Å, 1 Ag at 2.57 Å and 1 F at 2.61 Å, and one S atom has moved 1.0 Å away from it. At a charge of +1, it has 1 S at 1.94 Å, and one S atom has moved 0.8 Å away from it.", "Formation energy, not settled: 1.81 eV with the Fermi level in mid-gap (1.66 eV at the valence-band top and 0.66 eV at the conduction-band bottom), under the conditions of growth that favour the defect most, with a chemical potential, counted from the element at 0 K, of −3.85 eV for F, in equilibrium with solid Ag₂S from the Materials Project, solid SrF₂ from the Materials Project and solid AgS₂ (structure by analogy). Under the conditions that favour it least, it costs 0.30 eV more.", "At a charge of 0 the defect can capture an electron from the conduction-band bottom, which frees 1.55 eV. Its luminescence isn't settled, since its levels aren't, so these numbers are only for information. The atoms then rearrange, by 23.5 amu^½ Å in mass-weighted distance, and give 0.96 eV to phonons, so the emission peaks at 0.58 eV. Of that relaxation, 0.30 eV is the correction for the cell's size, mostly for the ions' polarisation beyond it. The motion and its forces are only those within the cell. An atom moves by 1.5 Å or more, so that distance is too long if a like site lies nearer. By the forces that set off that motion, the phonons' mean energy is 24 meV, and so the Huang–Rhys factor is 40. That makes the band 0.36 eV wide at half its height in the cold, and 0.54 eV at 300 K. The two states' parabolas cross 0.09 eV up, which is the classical barrier to capture without light. Any error in HSE06's gap passes into these energies.", "Another form of this crystal is 3 meV per atom lower, so this one may be unstable to a distortion that this supercell can't hold."]}, "run_times": {"this_property": ["Our DFT code, r²SCAN single point (8 atoms, 64 k-points): 5 s on 4 vCPUs (AMD EPYC).", "Our DFT code, HSE06 single point (8 atoms, 64 k-points): 16 s on 16 vCPUs (AMD EPYC).", "Our DFT code, r²SCAN single point with band energies (8 atoms, 128 k-points, bands at 4 k-points): 7 s on 4 vCPUs (AMD EPYC).", "Our DFT code, r²SCAN DFPT Γ-point phonons, permittivity and Born charges with their ground state (8 atoms, 100 k-points, further k-points of its own for the field's response): 27 s on 16 vCPUs (AMD EPYC).", "Our DFT code, r²SCAN DFPT Γ-point phonons with their ground state (8 atoms, 384 k-points): 41 s on 16 vCPUs (AMD EPYC).", "pydefect, finite-size charge corrections, 17 runs: 2 to 5 s each on 4 vCPUs, summing to 48 s.", "Its runs, timed or not, include those on the perfect crystal, and any on an element, but not those behind its hull of competing phases."]}}